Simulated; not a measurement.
{"formula": "Sc2W2Si2C", "space_group": "C2/m", "property": "relaxed structure and formation energy", "method": {"name": "r²SCAN", "program": "dft", "known_error": "On alloys and other crystals with few anions or none in our tests, it missed measured formation enthalpies by 0.05 eV per atom and volumes by 1.5% on average. Its competing phases and elements may have used any of our builds. Put on one zero, their energies agreed within 0.13 meV per atom in nine of ten, but about one magnetic run in fifty ended in another state."}, "notes": ["A learned potential took the relaxation's first steps, and DFT finished it. No distortion of lower symmetry was looked for, except any that an order of spins or orbitals brings, so the crystal may be unstable against one.", "The values with spin–orbit coupling rest on a further run, with no atom moved. All the others leave it out.", "The hull is built from a list of measured and predicted phases of these elements, in the same method. Most of those were relaxed by a learned potential and then loosely by DFT, which in a few left the potential's cell as it was.", "In our tests the cohesive energies of 22 transition metals missed by 0.4 eV per atom on average, and a compound carries its elements' errors in proportion.", "The states at the Fermi level are averaged over about 0.1 eV.", "The formation energy is relative to hcp Sc (ferromagnetic in r²SCAN, unlike the real metal; the moments lower that metal by about 40 meV per Sc atom), bcc W, diamond Si and graphite.", "Our list of phases has no other structure of this formula, so none was compared."], "structure": {"cell": {"a": 10.988, "b": 3.628, "c": 6.852, "beta": 124.76}, "sites": [["Sc", "4i", 0.4303, 0, 0.7141], ["W", "4i", 0.2062, 0, 0.0888], ["Si", "4i", 0.1291, 0, 0.6471], ["C", "2a", 0, 0, 0]], "relaxed_in": "r²SCAN", "before_relaxation": {"source": "a calculated one from the Alexandria database", "space_group": "C2/m", "cell": {"a": 11.065, "b": 3.635, "c": 6.862, "beta": 124.65}, "sites": [["Sc", "4i", 0.4315, 0, 0.7151], ["W", "4i", 0.2059, 0, 0.0895], ["Si", "4i", 0.1289, 0, 0.6457], ["C", "2a", 0, 0, 0]]}}, "values": {"formation_energy_eV_per_atom": -0.521, "energy_above_hull_meV_per_atom": 71, "cohesive_energy_eV_per_atom": 6.37, "band_gap_eV": 0.0, "states_at_fermi_level_per_eV_per_atom": 0.22, "unenhanced_sommerfeld_coefficient_mJ_per_K2_per_mol_of_atoms": 0.52, "density_g_per_cm3": 7.78, "volume_Å3_per_atom": 16.03, "magnetic_order": "none", "formation_energy_with_spin_orbit_eV_per_atom": -0.512, "band_gap_with_spin_orbit_eV": 0.0, "states_at_fermi_level_with_spin_orbit_per_eV_per_atom": 0.21, "dimensions_of_bonding": 3, "is_polar": false, "nearest_neighbours_Å": {"W–C": 1.98, "Si–Si": 2.37, "Sc–C": 2.45}, "neighbours": {"Sc": "2 C at 2.45 Å (96° apart), 5 Si (2 at 2.83 and 3 at 3.07 Å), 6 W at 3.11 to 3.52 Å and 1 Sc at 3.29 Å", "W": "1 C at 1.98 Å, 3 Si (2 at 2.47 and 1 at 2.64 Å), 2 W at 2.65 Å and 6 Sc at 3.11 to 3.52 Å", "Si": "1 Si at 2.37 Å, 3 W (2 at 2.47 and 1 at 2.64 Å) and 5 Sc (2 at 2.83 and 3 at 3.07 Å)", "C": "2 W at 1.98 Å (180° apart) and 4 Sc at 2.45 Å [CW₂Sc₄ octahedron, uneven bonds, angles 84 to 96°]"}, "lowest_mixture_of_other_formulas": [{"formula": "Sc2W3Si4", "space_group": "Pnma", "share_of_atoms": 0.429, "formation_energy_eV_per_atom": -0.6, "structure_is_from": "the Materials Project"}, {"formula": "Sc2W2C3", "space_group": "C2/m", "share_of_atoms": 0.333, "formation_energy_eV_per_atom": -0.507, "structure_is_from": "OQMD"}, {"formula": "ScSi", "space_group": "Cmcm", "share_of_atoms": 0.191, "formation_energy_eV_per_atom": -0.87, "structure_is_from": "the Materials Project"}, {"formula": "W", "share_of_atoms": 0.048}], "energy_above_that_mixture_meV_per_atom": 71}, "notes_on_the_results": {"notes": ["No lower state came from starting with parallel spins.", "Its electrons could fill whole bands, but these overlap the next by at least 0.78 eV."]}, "run_times": {"relaxation_and_ground_state": ["The learned potential PET-MAD, first guess at the structure, which DFT may not use (7 atoms): 16 s on 4 vCPUs (AMD EPYC).", "r²SCAN single point, 4 runs (7 atoms): from 6 s (288 k-points, light settings) to 12 s (80 k-points, spin-polarised) on 4 vCPUs, summing to 38 s.", "r²SCAN single point (7 atoms, 882 k-points): 7 s on 16 vCPUs (Intel Xeon).", "r²SCAN relaxation (7 atoms, 384 k-points, 6 steps): 10 s on 16 vCPUs (Intel Xeon).", "r²SCAN single point with band energies, 2 runs (7 atoms, 432 k-points): 8 s (bands at 516 k-points) and 15 s (bands at 1,894 k-points) on 16 vCPUs.", "r²SCAN single point with band energies, 2 runs (7 atoms, 432 k-points): 12 s (bands at 45 k-points) and 16 s (bands at 67 k-points) on 4 vCPUs.", "r²SCAN single point with density of states (7 atoms, 225 k-points, 1,800-point k-mesh for the density of states): 10 s on 16 vCPUs (Intel Xeon).", "r²SCAN+SOC single point with density of states (7 atoms, 225 k-points, 1,800-point k-mesh for the density of states): 27 s on 16 vCPUs (Intel Xeon).", "Together these used 26 vCPU-minutes."]}}